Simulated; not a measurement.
{"case": "In in place of Ge or Si at the interface of SiO₂ on Si₀.₅Ge₀.₅(001)", "method": "The results below are calculated by density functional theory, and not measured. Each follows the name of its functional. The learned potential PET-MAD relaxed 347 starting structures. From its lowest, undistorted sites and displacements of the best, r²SCAN in our DFT code (PAW, 500 eV, Gaussian smearing of 0.1 eV) relaxed 34 to 0.02 eV/Å on a shifted 3×3 k-mesh, and gave the listed sites' values on 5×5. The slab has a dipole correction. Its two ends are held, at the distance that PET-MAD's relaxation or else the clean cell gave, unless r²SCAN's stress across it was over 0.3 GPa and so reset that. HSE06, also in our DFT code, ran on the whole cell at r²SCAN's structures. Its value is its difference from r²SCAN on 3×3, added to r²SCAN's. Taking that on 2×2 instead moves the energies and shifts that are given by up to 0.02 eV. For the lower density, only each region's lowest site, and any undistorted rival of a distorted one, were relaxed again by r²SCAN in a wider cell, with spin where they had it and values on 3×3. The meshes leave a change of under about 0.03 eV between the densities unresolved. A site has spin only where a moment is given. Nothing has spin–orbit coupling.", "check_against_measurements": "This method failed its check against measurements: at Si/SiO₂, r²SCAN missed six segregation energies from silicon's interior by 0.46 eV (root mean square), binding all five donors and acceptors 0.4 to 0.5 eV too weakly, and HSE06 did no better. Four energies that involve the oxide's interior put the dopant 2.5 to 4.6 eV too high there, and five potential steps missed measured changes in the band offset, mostly at unknown densities of dopant, by 1.06 eV, against 0.64 eV for guessing no change. No measurement tested the offsets themselves, which site is lowest, or any interface but SiO₂ on Si and on SiC.", "numerical_checks": "In 13 cases at insulators, r²SCAN single points in VASP came within 0.06 eV of our DFT code's for one segregation energy each and any shift, and a finer k-mesh moved those by up to 0.03 eV. A longer search found one lower site for that energy, of N by 0.18 eV, and a form of Se in Si that only a dense sheet can take.", "limits": "This is one ordered interface at 0 K, with one dopant atom in each cell. It has no steps, dislocations, vacancies, clusters or second phases, which can dominate a real sample, and nothing tests whether so much of the dopant would dissolve.", "interface": "Calculated figures here are r²SCAN's, unless another method is named. The slab has 30 Å of Si₀.₅Ge₀.₅(001), at r²SCAN's lattice constant (a = 5.549 Å), under 16 Å of SiO₂. The Si₀.₅Ge₀.₅ is an ordered stand-in for the random alloy, in which every atom has two Ge and two Si neighbours. Its top plane was made of pure Si, so that no Ge bonds to O. The oxide is one small network of SiO₄ tetrahedra, of about 2.2 g/cm³ on average, which stands in for the glass but repeats with the cell. The middle of its widest cage is about 3.0 Å from the nearest atom. No bond dangles, and hydrogen closes both outer faces. The cell has four Si atoms that bond both to O and to the semiconductor, with which they are counted. They lie in one plane, and each has two O neighbours. Two O atoms each bridge two of them. It is from 144 networks that were annealed by switching bonds under a model of springs. Of the denser ones, the learned potential PET-MAD picked and annealed four of low energy, and r²SCAN's energies chose among those. A real interface has many local structures, and this is only one. It was relaxed in r²SCAN with its top free, and its outer atoms at both ends are held from then on. Two dozen coolings of 3 ps with PET-MAD, which began at 700 to 1900 K, all returned to it.", "definitions": "The segregation energy is that of the cell with In on the lowest site found at the interface, less that with it on the lowest found in one side's interior, both in place of Ge or Si. It is negative where the dopant prefers the interface, which reaches from about 3.9 Å under the boundary to 3.4 Å over it. The boundary is the height at which Si₀.₅Ge₀.₅, below, meets SiO₂. The energies in sites count from that lowest site at the interface. Every cell is neutral and has one dopant, so in an interior too the dopants form a sheet. Its carriers can pass to the other side, 1 to 2 nm away, so that reference isn't a bulk crystal's at a set Fermi level. The shift, or potential step, is the rise that the dopant gives to the bands of SiO₂ against those of Si₀.₅Ge₀.₅, from the electrostatic potential at each side's deep atoms. In was also tried in place of O or as an interstitial, with DFT only where the potential put that near the lowest. Sites that replace different atoms are compared at the chemical potentials that the crystals Si, Ge and SiO₂ set, which is the oxygen-poor limit, with silica or germania in the quartz form.", "warnings": ["Some of these results are doubtful; see the notes after them."], "dopant_density_in_1e14_per_cm2": 1.62, "segregation_energy_eV": {"from the interior of Si₀.₅Ge₀.₅": {"r2SCAN": -0.19, "HSE06": -0.21}, "from the interior of SiO₂": {"r2SCAN": null, "HSE06": null}}, "potential_step_eV": {"r2SCAN": 0.33, "HSE06": 0.32}, "lowest_site_at_the_interface": {"relaxed_in": "r2SCAN", "place": "the third atomic layer of Si₀.₅Ge₀.₅", "sort": "in place of Si", "height_over_the_boundary_A": -3.1, "neighbours": "2 Si at 2.52 to 2.59 Å and 2 Ge at 2.54 to 2.64 Å", "replaces_atom": 12}, "partition_energy_eV": {"inside SiO₂ less inside Si₀.₅Ge₀.₅": {"r2SCAN": null, "HSE06": null}}, "at_a_lower_density_in_r2SCAN": {"dopant_density_in_1e14_per_cm2": 0.81, "segregation_energy_eV": {"from the interior of Si₀.₅Ge₀.₅": -0.16, "from the interior of SiO₂": null}, "potential_step_eV": 0.28, "neighbours_at_the_interface": "2 Si at 2.53 to 2.56 Å and 2 Ge at 2.54 to 2.60 Å"}, "sites": [{"relaxed_in": "r2SCAN", "place": "the interior of Si₀.₅Ge₀.₅", "sort": "in place of Ge", "height_over_the_boundary_A": -14.3, "neighbours": "2 Si at 2.52 to 2.53 Å and 2 Ge at 2.56 Å", "replaces_atom": 41, "counts_as_the_interface": false, "energy_eV": {"r2SCAN": 0.27}}, {"relaxed_in": "r2SCAN", "place": "the interior of Si₀.₅Ge₀.₅", "sort": "in place of Si", "height_over_the_boundary_A": -14.3, "neighbours": "2 Si at 2.53 Å and 2 Ge at 2.57 to 2.58 Å", "replaces_atom": 44, "counts_as_the_interface": false, "energy_eV": {"r2SCAN": 0.19, "HSE06": 0.21}}, {"relaxed_in": "r2SCAN", "place": "the sixth atomic layer of Si₀.₅Ge₀.₅", "sort": "in place of Si", "height_over_the_boundary_A": -7.4, "neighbours": "2 Si at 2.53 to 2.54 Å and 2 Ge at 2.56 to 2.58 Å", "replaces_atom": 21, "counts_as_the_interface": false, "energy_eV": {"r2SCAN": 0.14}}, {"relaxed_in": "r2SCAN", "place": "the third atomic layer of Si₀.₅Ge₀.₅", "sort": "in place of Si", "height_over_the_boundary_A": -3.1, "neighbours": "2 Si at 2.52 to 2.59 Å and 2 Ge at 2.54 to 2.64 Å", "replaces_atom": 12, "counts_as_the_interface": true, "energy_eV": {"r2SCAN": 0.0, "HSE06": 0.0}, "potential_step_eV": {"r2SCAN": 0.33, "HSE06": 0.32}}, {"relaxed_in": "r2SCAN", "place": "the third atomic layer of Si₀.₅Ge₀.₅", "sort": "in place of Ge", "height_over_the_boundary_A": -3.0, "neighbours": "2 Si at 2.52 to 2.59 Å and 2 Ge at 2.53 to 2.63 Å", "replaces_atom": 9, "counts_as_the_interface": true, "energy_eV": {"r2SCAN": 0.06, "HSE06": 0.1}, "potential_step_eV": {"r2SCAN": 0.37, "HSE06": 0.36}}, {"relaxed_in": "r2SCAN", "place": "the second atomic layer of Si₀.₅Ge₀.₅", "sort": "in place of Si", "height_over_the_boundary_A": -1.7, "neighbours": "3 Si at 2.51 to 2.59 Å and 1 Ge at 2.58 Å", "replaces_atom": 8, "counts_as_the_interface": true, "energy_eV": {"r2SCAN": 0.24}, "potential_step_eV": {"r2SCAN": 0.04}}, {"relaxed_in": "r2SCAN", "place": "the second atomic layer of Si₀.₅Ge₀.₅", "sort": "in place of Si", "height_over_the_boundary_A": -1.7, "neighbours": "1 Ge at 2.54 Å and 3 Si at 2.55 to 2.58 Å", "replaces_atom": 5, "counts_as_the_interface": true, "energy_eV": {"r2SCAN": 0.26}, "potential_step_eV": {"r2SCAN": 0.02}}, {"relaxed_in": "r2SCAN", "place": "the first atomic layer of Si₀.₅Ge₀.₅", "sort": "in place of Si", "height_over_the_boundary_A": -0.2, "neighbours": "2 O at 2.03 to 2.05 Å, 1 Si at 2.63 Å and 1 Ge at 2.67 Å", "replaces_atom": 3, "largest_move_of_another_atom_A": 0.9, "counts_as_the_interface": true, "energy_eV": {"r2SCAN": 1.09}, "potential_step_eV": {"r2SCAN": 0.84}}, {"relaxed_in": "r2SCAN", "place": "the interior of SiO₂", "sort": "in place of Si", "height_over_the_boundary_A": 6.3, "neighbours": "4 O at 2.00 to 2.02 Å", "replaces_atom": 99, "moved_off_that_site_A": 0.4, "largest_move_of_another_atom_A": 0.6, "moment_muB": {"r2SCAN": 0.5}, "counts_as_the_interface": false, "energy_eV": {"r2SCAN": 5.64}, "raises_the_upper_ends_levels_against_the_lowers_by_eV": {"r2SCAN": 2.8}}, {"relaxed_in": "r2SCAN", "place": "the interior of SiO₂", "sort": "in place of Si", "height_over_the_boundary_A": 6.4, "neighbours": "4 O at 1.98 to 2.03 Å", "replaces_atom": 112, "moment_muB": {"r2SCAN": 0.4}, "counts_as_the_interface": false, "energy_eV": {"r2SCAN": 5.88}, "raises_the_upper_ends_levels_against_the_lowers_by_eV": {"r2SCAN": 3.16}}, {"relaxed_in": "r2SCAN", "place": "the interior of SiO₂", "sort": "in place of Si", "height_over_the_boundary_A": 8.0, "neighbours": "4 O at 1.99 to 2.05 Å", "replaces_atom": 108, "moved_off_that_site_A": 0.5, "largest_move_of_another_atom_A": 1.0, "moment_muB": {"r2SCAN": 0.5}, "counts_as_the_interface": false, "energy_eV": {"r2SCAN": 5.76}, "raises_the_upper_ends_levels_against_the_lowers_by_eV": {"r2SCAN": 2.98}}, {"relaxed_in": "r2SCAN", "place": "the interior of SiO₂", "sort": "as an interstitial", "height_over_the_boundary_A": 9.6, "neighbours": "6 O at 2.74 to 3.14 Å", "moment_muB": {"r2SCAN": 0.8}, "counts_as_the_interface": false, "energy_eV": {"r2SCAN": 1.67}, "raises_the_upper_ends_levels_against_the_lowers_by_eV": {"r2SCAN": -1.88}}], "change_in_an_electrons_potential_energy": {"about": "In r²SCAN, with the dopant on that lowest site: the median over the other atoms in slices of 4 Å, against the deep atoms of Si₀.₅Ge₀.₅.", "height_over_the_boundary_A": [-29, -25, -22, -18, -14, -10, -6, -2, 2, 6, 10, 14], "eV": [-0.01, -0.01, 0.0, 0.01, 0.03, 0.06, 0.15, 0.33, 0.33, 0.33, 0.33, 0.33]}, "why_null": ["For r²SCAN's segregation energy from SiO₂, HSE06's segregation energy from SiO₂, r²SCAN's partition energy, HSE06's partition energy and the lower density's energy from SiO₂: inside SiO₂ the dopant trades charge with Si₀.₅Ge₀.₅, so that its energy there is largely that of charging the slab, and depends on its depth."], "structures": {"about": "Cartesian positions in Å, both relaxed in r²SCAN. The doped one has the lowest site at the interface, and began from PET-MAD's relaxed structure. Atoms count from 1.", "cell": [[7.8476, 0.0, 0.0], [0.0, 7.8476, 0.0], [0.0, 0.0, 60.2923]], "boundary_z": 37.01, "held_atoms": [81, 82, 83, 84, 85, 86, 87, 88, 89, 90, 91, 92, 93, 94, 95, 96, 100, 104, 105, 116, 118, 119, 120, 121, 128, 129, 136, 147, 151, 164], "clean": ["Si 3.935 1.485 36.465", "Si 3.934 6.178 36.492", "Si 0.022 1.631 36.516", "Si 7.799 6.354 36.513", "Si 5.907 1.876 35.210", "Ge 5.880 5.977 35.155", "Ge 1.969 1.931 35.192", "Si 1.937 5.871 35.258", "Ge 5.925 3.896 33.881", "Si 5.856 0.029 33.719", "Ge 1.991 7.792 33.775", "Si 1.926 3.933 33.876", "Ge 3.903 3.900 32.489", "Si 3.929 0.024 32.372", "Ge 7.838 7.802 32.385", "Si 0.021 3.930 32.461", "Si 3.930 1.968 31.041", "Ge 3.905 5.878 31.046", "Ge 7.832 1.985 31.045", "Si 0.022 5.831 31.035", "Si 5.863 1.946 29.663", "Ge 5.907 5.883 29.653", "Ge 1.979 1.999 29.646", "Si 1.946 5.841 29.654", "Ge 5.908 3.891 28.256", "Si 5.863 0.013 28.283", "Ge 1.985 7.820 28.283", "Si 1.940 3.941 28.245", "Ge 3.904 3.894 26.869", "Si 3.944 0.013 26.889", "Ge 7.826 7.821 26.893", "Si 0.017 3.939 26.867", "Si 3.944 1.930 25.491", "Ge 3.903 5.905 25.492", "Ge 7.826 1.972 25.492", "Si 0.017 5.866 25.491", "Si 5.866 1.933 24.104", "Ge 5.906 5.907 24.102", "Ge 1.983 1.974 24.104", "Si 1.941 5.864 24.106", "Ge 5.907 3.897 22.720", "Si 5.865 0.016 22.711", "Ge 1.983 7.820 22.713", "Si 1.941 3.939 22.720", "Ge 3.901 3.898 21.332", "Si 3.943 0.016 21.325", "Ge 7.826 7.822 21.326", "Si 0.019 3.939 21.331", "Si 3.942 1.939 19.941", "Ge 3.902 5.902 19.941", "Ge 7.826 1.980 19.941", "Si 0.019 5.861 19.941", "Si 5.865 1.939 18.554", "Ge 5.906 5.903 18.552", "Ge 1.982 1.981 18.552", "Si 1.941 5.862 18.554", "Ge 5.907 3.898 17.164", "Si 5.864 0.017 17.167", "Ge 1.983 7.822 17.166", "Si 1.940 3.941 17.165", "Ge 3.901 3.900 15.779", "Si 3.943 0.017 15.777", "Ge 7.824 7.824 15.780", "Si 0.019 3.941 15.776", "Si 3.941 1.941 14.391", "Ge 3.903 5.904 14.390", "Ge 7.827 1.979 14.390", "Si 0.017 5.865 14.391", "Si 5.864 1.942 13.008", "Ge 5.907 5.904 12.999", "Ge 1.983 1.980 12.999", "Si 1.940 5.866 13.008", "Ge 5.915 3.896 11.613", "Si 5.855 0.023 11.621", "Ge 1.991 7.820 11.613", "Si 1.932 3.947 11.621", "Ge 3.897 3.902 10.248", "Si 3.947 0.019 10.216", "Ge 7.821 7.825 10.248", "Si 0.023 3.943 10.216", "Si 3.924 1.962 8.850", "Ge 3.924 5.886 8.850", "Ge 0.000 1.962 8.850", "Si 0.000 5.886 8.850", "Si 5.886 1.962 7.463", "Ge 5.886 5.886 7.463", "Ge 1.962 1.962 7.463", "Si 1.962 5.886 7.463", "H 5.886 0.808 6.528", "H 5.886 3.116 6.528", "H 5.886 4.697 6.500", "H 5.886 7.075 6.500", "H 1.962 3.151 6.500", "H 1.962 0.773 6.500", "H 1.962 7.040 6.528", "H 1.962 4.732 6.528", "Si 3.317 4.917 39.231", "Si 2.543 6.625 47.849", "Si 4.702 6.402 43.521", "Si 1.276 5.886 52.466", "Si 2.407 2.810 44.075", "Si 6.101 1.882 45.882", "Si 5.127 5.834 49.516", "Si 1.563 0.877 51.573", "Si 4.183 4.765 52.261", "Si 7.362 7.456 44.523", "Si 4.293 2.177 39.441", "Si 2.154 5.763 45.045", "Si 3.389 7.517 41.107", "Si 3.296 1.524 46.653", "Si 0.172 6.763 49.862", "Si 5.273 3.320 43.318", "Si 0.854 0.900 42.207", "Si 5.178 2.858 48.457", "Si 0.302 4.100 38.575", "Si 4.535 1.782 51.199", "Si 6.879 2.539 40.665", "H 0.487 5.499 53.637", "H 5.272 0.819 52.019", "H 4.815 5.151 53.525", "H 0.978 2.011 52.295", "O 3.849 2.551 43.381", "O 1.325 2.146 43.108", "O 6.036 3.032 44.728", "O 1.849 4.416 38.824", "O 2.557 5.582 46.606", "O 3.882 6.501 48.743", "O 3.007 1.284 50.965", "O 4.755 5.722 51.084", "O 6.176 2.803 42.092", "O 2.504 0.290 47.296", "O 5.855 1.844 39.630", "O 2.329 2.160 45.544", "O 5.380 4.380 48.894", "O 4.597 7.319 42.179", "O 0.367 5.742 51.118", "O 0.260 1.508 40.841", "O 7.404 3.920 40.001", "O 7.552 0.121 43.010", "O 7.289 0.845 45.562", "O 0.726 6.501 44.964", "O 0.561 0.410 50.374", "O 3.892 2.276 37.886", "O 5.930 6.730 44.507", "O 3.322 6.622 44.335", "O 2.057 4.368 44.255", "O 1.745 7.447 52.578", "O 3.289 6.204 40.185", "O 1.200 6.335 48.694", "O 6.322 2.523 47.353", "O 2.573 4.925 52.368", "O 7.542 5.377 37.798", "O 0.031 0.067 37.059", "O 2.003 7.670 41.910", "O 5.282 1.914 49.764", "O 6.485 6.703 49.354", "O 0.110 2.722 37.735", "O 4.013 3.675 40.016", "O 3.507 1.010 40.217", "O 4.687 1.076 45.939", "O 4.097 5.304 37.863", "O 3.887 7.760 36.923", "O 4.933 4.870 43.086", "O 4.521 3.218 51.947", "O 3.714 2.624 47.778"], "doped": ["Si 3.998 1.435 36.429", "Si 3.965 6.181 36.469", "Si -0.014 1.609 36.467", "Si 7.741 6.387 36.490", "Si 5.914 1.876 35.066", "Ge 5.870 5.933 35.041", "Ge 1.993 1.795 35.221", "Si 1.915 6.000 35.308", "Ge 5.923 3.880 33.728", "Si 5.848 0.001 33.608", "Ge 1.990 7.777 33.704", "In 1.893 3.936 33.861", "Ge 3.960 3.862 32.223", "Si 3.917 -0.007 32.251", "Ge 7.841 7.785 32.270", "Si -0.071 3.922 32.170", "Si 3.949 1.908 30.854", "Ge 3.914 5.876 30.864", "Ge 7.794 1.934 30.857", "Si -0.014 5.852 30.839", "Si 5.853 1.890 29.436", "Ge 5.891 5.907 29.428", "Ge 1.969 1.972 29.476", "Si 1.937 5.835 29.477", "Ge 5.898 3.876 28.078", "Si 5.849 -0.002 28.029", "Ge 1.977 7.805 28.091", "Si 1.930 3.923 28.077", "Ge 3.892 3.879 26.686", "Si 3.918 0.001 26.669", "Ge 7.829 7.805 26.678", "Si 0.010 3.924 26.684", "Si 3.928 1.925 25.287", "Ge 3.887 5.883 25.291", "Ge 7.821 1.965 25.292", "Si 0.014 5.844 25.291", "Si 5.857 1.924 23.906", "Ge 5.897 5.892 23.907", "Ge 1.973 1.970 23.896", "Si 1.931 5.844 23.898", "Ge 5.899 3.886 22.516", "Si 5.857 0.004 22.514", "Ge 1.975 7.809 22.512", "Si 1.932 3.928 22.505", "Ge 3.896 3.888 21.122", "Si 3.936 0.006 21.123", "Ge 7.817 7.812 21.124", "Si 0.009 3.930 21.120", "Si 3.937 1.929 19.732", "Ge 3.896 5.894 19.732", "Ge 7.818 1.969 19.732", "Si 0.011 5.854 19.731", "Si 5.858 1.931 18.342", "Ge 5.900 5.897 18.340", "Ge 1.976 1.973 18.342", "Si 1.935 5.855 18.343", "Ge 5.902 3.891 16.951", "Si 5.859 0.011 16.951", "Ge 1.978 7.815 16.952", "Si 1.935 3.935 16.953", "Ge 3.896 3.895 15.563", "Si 3.938 0.012 15.560", "Ge 7.820 7.819 15.563", "Si 0.015 3.936 15.561", "Si 3.937 1.937 14.173", "Ge 3.900 5.899 14.171", "Ge 7.824 1.975 14.171", "Si 0.014 5.861 14.173", "Si 5.861 1.939 12.787", "Ge 5.904 5.901 12.779", "Ge 1.980 1.977 12.778", "Si 1.937 5.863 12.787", "Ge 5.913 3.894 11.390", "Si 5.854 0.021 11.398", "Ge 1.990 7.817 11.390", "Si 1.930 3.945 11.398", "Ge 3.895 3.901 10.023", "Si 3.946 0.019 9.991", "Ge 7.819 7.825 10.023", "Si 0.022 3.943 9.991", "Si 3.924 1.962 8.623", "Ge 3.924 5.886 8.623", "Ge 0.000 1.962 8.623", "Si 0.000 5.886 8.623", "Si 5.886 1.962 7.235", "Ge 5.886 5.886 7.235", "Ge 1.962 1.962 7.235", "Si 1.962 5.886 7.235", "H 5.886 0.808 6.301", "H 5.886 3.116 6.301", "H 5.886 4.697 6.272", "H 5.886 7.075 6.272", "H 1.962 3.151 6.272", "H 1.962 0.773 6.272", "H 1.962 7.040 6.301", "H 1.962 4.732 6.301", "Si 3.288 4.879 39.163", "Si 2.545 6.628 47.838", "Si 4.688 6.409 43.476", "Si 1.276 5.886 52.466", "Si 2.431 2.806 44.062", "Si 6.114 1.881 45.875", "Si 5.131 5.828 49.514", "Si 1.563 0.877 51.573", "Si 4.183 4.765 52.261", "Si 7.360 7.465 44.482", "Si 4.299 2.151 39.393", "Si 2.151 5.771 45.013", "Si 3.372 7.484 41.034", "Si 3.309 1.529 46.649", "Si 0.175 6.762 49.859", "Si 5.291 3.326 43.313", "Si 0.869 0.909 42.174", "Si 5.192 2.855 48.454", "Si 0.266 4.098 38.506", "Si 4.535 1.782 51.199", "Si 6.887 2.557 40.649", "H 0.487 5.499 53.637", "H 5.272 0.819 52.019", "H 4.815 5.151 53.525", "H 0.978 2.011 52.295", "O 3.875 2.541 43.372", "O 1.356 2.136 43.092", "O 6.050 3.038 44.726", "O 1.825 4.393 38.712", "O 2.548 5.606 46.578", "O 3.885 6.480 48.729", "O 3.007 1.284 50.965", "O 4.755 5.722 51.084", "O 6.208 2.837 42.085", "O 2.516 0.300 47.303", "O 5.853 1.836 39.648", "O 2.345 2.161 45.534", "O 5.402 4.373 48.899", "O 4.580 7.288 42.107", "O 0.367 5.742 51.118", "O 0.282 1.543 40.817", "O 7.396 3.926 39.947", "O 7.558 0.140 42.974", "O 7.297 0.842 45.538", "O 0.713 6.491 44.915", "O 0.563 0.409 50.373", "O 3.973 2.275 37.820", "O 5.917 6.762 44.452", "O 3.310 6.638 44.293", "O 2.078 4.365 44.238", "O 1.745 7.447 52.578", "O 3.243 6.164 40.122", "O 1.204 6.338 48.688", "O 6.336 2.513 47.351", "O 2.573 4.925 52.368", "O 7.491 5.380 37.750", "O -0.192 0.082 37.070", "O 1.997 7.666 41.851", "O 5.282 1.909 49.763", "O 6.486 6.703 49.354", "O 0.037 2.732 37.655", "O 3.961 3.637 39.968", "O 3.498 0.960 40.117", "O 4.698 1.076 45.935", "O 4.104 5.261 37.812", "O 4.148 7.737 36.945", "O 4.926 4.868 43.081", "O 4.521 3.218 51.947", "O 3.729 2.634 47.768"]}, "notes_on_the_results": {"warnings": ["The doped cell has a partly filled band. So its step includes the band bending in Si₀.₅Ge₀.₅ by any carriers that balance the dopant's charge, and isn't a change in the band offset."]}, "run_times": ["r²SCAN relaxation in our DFT code, 48 runs (165 to 330 atoms): 161 to 2,089 s each on 16 vCPUs (AMD EPYC).", "search of the dopant's sites with the learned potential PET-MAD (165 atoms): 884 s on 16 vCPUs (AMD EPYC).", "r²SCAN single point in our DFT code, 27 runs (2 to 165 atoms): 6 to 478 s each on 16 vCPUs (AMD EPYC).", "r²SCAN single point in our DFT code, 7 runs (165 to 330 atoms): 165 to 566 s each on 32 vCPUs (AMD EPYC).", "HSE06 single point in our DFT code, 4 runs (165 atoms): 211 to 253 s each on 32 vCPUs (AMD EPYC).", "HSE06 single point in our DFT code, 6 runs (2 to 165 atoms): 6 to 212 s each on 16 vCPUs (AMD EPYC).", "r²SCAN relaxation in our DFT code, 2 runs (330 atoms): 309 to 373 s each on 32 vCPUs (AMD EPYC).", "r²SCAN band edges of a bulk crystal in our DFT code, 2 runs (8 atoms): 5 to 12 s each on 16 vCPUs (AMD EPYC).", "HSE06 band edges of a bulk crystal in our DFT code (8 atoms): 25 s on 16 vCPUs (AMD EPYC)."]}